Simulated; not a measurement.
{"formula": "Rb3K2AtO6", "space_group": "C2/m", "property": "spin–orbit splittings at the band edges", "method": {"name": "r²SCAN with spin–orbit coupling", "program": "dft", "known_error": "In our tests on 11 semiconductors with no atom heavier than tellurium, r²SCAN's split-off energies were typically 5% under the measured ones (in Carrier and Wei, arXiv:cond-mat/0403409), while its gaps are usually too narrow, and its spin splittings have had only one test against measurement (Sakano et al., arXiv:1205.3005)."}, "notes": ["The bands, and so the gap, were made self-consistent with spin–orbit coupling, with no atom moved.", "The crystal has an inversion, which with time reversal keeps every level twofold, so no band's spins are split.", "Coordinates of k are in the reciprocal axes of the conventional cell.", "The remaining notes are on the crystal's structure and ground state.", "Nearly all the compounds of At from which the hull is built are copies of like elements' compounds, so a missing competing phase is likelier than usual.", "Spin–orbit coupling, left out unless a result names it, is strong in At. In our r²SCAN tests it raised four astatides' formation energies by 0.2 eV per At atom, lowered KAtF₄'s by as much, and narrowed the astatides' gaps by up to 0.9 eV.", "The gap in r²SCAN is typically 20 to 30% too narrow, by our tests."], "values": {"r²SCAN_gap_without_the_coupling_eV": 1.52, "r²SCAN_gap_with_the_coupling_eV": 1.55, "valence_top_at": "near k = (0.1, 1, 0.39)", "conduction_bottom_at": "Γ", "valence_spin_splitting_meV": 0, "valence_spin_splitting_coefficient_α_eV_Å": 0, "conduction_spin_splitting_meV": 0, "conduction_spin_splitting_coefficient_α_eV_Å": 0}, "structure": {"cell": {"a": 6.594, "b": 11.249, "c": 6.581, "beta": 109.46}, "sites": [["Rb", "2a", 0, 0, 0], ["Rb", "4g", 0, 0.3239, 0], ["K", "4h", 0, 0.1652, 0.5], ["At", "2d", 0, 0.5, 0.5], ["O", "4i", 0.315, 0, 0.6914], ["O", "8j", 0.1892, 0.3725, 0.687]], "relaxed_in": "r²SCAN", "starting_structure": "a guess, made by putting other elements into another crystal's structure, with its cell estimated from like compounds, by learned potentials and a fit to DFT's volumes"}, "ground_state": {"method": "r²SCAN", "program": "dft", "energy_above_hull_meV_per_atom": 0, "magnetic_order": "none"}, "notes_on_the_results": {"notes": ["Without the coupling, the valence edge at the zone-boundary point k = (0, 1, 0.5) has three levels within 146 meV. With it, the second pair of levels there lies 56 meV lower than the first, and the third 147 meV lower. The closest fit to one threefold level has a split-off energy of 16 meV. That doesn't count as a value, since unrelated levels can fit so small an energy by chance.", "Without the coupling, the conduction edge isn't a threefold level that lies clear of the other bands, so it gets no split-off energy."]}, "run_times": {"this_property": ["r²SCAN+SOC single point with band energies (12 atoms, 36 k-points, with a search for the band edges over many further k-points): 3.3 min on 16 vCPUs (Intel Xeon)."]}}